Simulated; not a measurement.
{"formula": "La5O4F7", "space_group": "C2", "property": "refractive index and optical absorption", "method": {"name": "r²SCAN by independent particles, moved to HSE06's gap, without excitons, local fields, phonons or spin–orbit coupling", "program": "dft", "known_error": "In our tests on 54 crystals with direct gaps over 1.2 eV, it missed the refractive index measured below the gap by 3% on average, while Abbe numbers were about a quarter too high, and absorption near the edge was often only half the measured."}, "notes": ["r²SCAN misplaces the f levels of La, so the transitions from or to them are unreliable.", "The onsets share the error of HSE06's gap. In our tests on 19 crystals other than halides to which it gave over 6 eV, HSE06 missed the measured gap, mostly an edge of absorption, by 0.65 eV on average, and was usually too narrow.", "Coordinates of k are in the reciprocal axes of the conventional cell.", "The remaining notes are on the crystal's structure and ground state.", "The gap in r²SCAN is typically 20 to 30% too narrow, by our tests."], "values": {"refractive_index_at_long_wavelengths": 1.77, "electronic_permittivity": 3.12, "refractive_index_at_589_nm": 1.79, "refractive_index_at_589_nm_by_polarisation": {"along c": 1.77, "along b": 1.79, "along a": 1.8}, "birefringence_at_long_wavelengths": 0.025, "birefringence_at_589_nm": 0.027, "abbe_number": 56, "onset_of_direct_absorption_at_1_per_μm_eV": 6.72, "onset_above_band_gap_eV": 0.27, "onset_of_direct_absorption_at_10_per_μm_eV": 6.97, "direct_absorption_at_589_nm_per_μm": 0, "efficiency_of_an_ideal_solar_cell_0.5_μm_thick_by_direct_absorption_percent": 0.0}, "structure": {"cell": {"a": 29.314, "b": 5.771, "c": 5.823, "beta": 90.34}, "sites": [["La", "4c", 0.0492, 0, 0.2178], ["La", "4c", 0.0492, 0.4954, 0.7854], ["La", "4c", 0.1465, 0.9961, 0.7765], ["La", "4c", 0.1475, 0.5225, 0.2218], ["La", "4c", 0.2494, 0.4637, 0.7749], ["O", "2a", 0, 0.2442, 0], ["O", "2a", 0, 0.7443, 0], ["O", "4c", 0.099, 0.7558, -0.0001], ["O", "4c", 0.1011, 0.2565, 0.0061], ["O", "4c", 0.2002, 0.7344, 0.9667], ["F", "2b", 0, 0.2538, 0.5], ["F", "2b", 0, 0.7538, 0.5], ["F", "4c", 0.0932, 0.2311, 0.5055], ["F", "4c", 0.0954, 0.7327, 0.5041], ["F", "4c", 0.1759, 0.3774, 0.5998], ["F", "4c", 0.1748, 0.9034, 0.3953], ["F", "4c", 0.1988, 0.2353, 0.0352], ["F", "4c", 0.2491, 0.5602, 0.3669]], "relaxed_in": "r²SCAN", "starting_structure": "a guess, made by putting other elements into another crystal's structure, and relaxing or resizing it with learned potentials"}, "ground_state": {"method": "r²SCAN", "program": "dft", "energy_above_hull_meV_per_atom": 15, "magnetic_order": "none"}, "notes_on_the_results": {"notes": ["Every transition is moved up by 1.36 eV, which makes the least direct gap 6.47 eV, as in HSE06. That is also its band gap, to within 0.02 eV.", "The transition across r²SCAN's least direct gap, at the zone-boundary point k = (1, 0, −0.5), is forbidden or nearly so: its Kane energy 2|p|²/m is under 0.01 eV. The first transition at that point whose mean Kane energy is 1 eV or more lies 1.01 eV higher.", "Some polarisation reaches 1 per μm at 6.65 eV, and at 6.82 eV all of them do, a spread of 0.17 eV. The first polarisation lies at 3° from a and the last nearly perpendicular to the ab plane, 89° apart.", "Up to 13 eV, the mean ε₂, smoothed by 0.1 eV, has peaks of 2.6 at 7.5 eV and 5.2 at 12.0 eV."]}, "run_times": {"this_property": ["HSE06 single point with band energies (32 atoms, 20 k-points, bands at 4 k-points): 55 s on 16 vCPUs (AMD EPYC).", "r²SCAN single point with independent-particle optics (32 atoms, 35 k-points, 350 bands, k·p interpolation between the k-points): 82 s on 16 vCPUs (AMD EPYC).", "r²SCAN single point with independent-particle optics (32 atoms, 35 k-points, 1 k-point for the optics, 183 empty bands): 41 s on 16 vCPUs (AMD EPYC).", "Together these used 47 vCPU-minutes."]}}